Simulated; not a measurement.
{"material": "amorphous Ta₂O₅", "defect": "Yb in place of Ta", "method": "These results are calculated by density functional theory, in the hybrid HSE06 unless a key names another functional. The film is modelled by 6 periodic cells, with no surface, which were chosen from 8 for a low energy and a wide gap. First the learned potential PET-MAD-S 1.6 quenched them from the melt at about 70 K/ps, with springs to keep hot anions from pairing. r²SCAN then aged each by keeping whichever of over 100 local disturbances lowered it, and r²SCAN+rVV10 relaxed it to zero stress. Plain r²SCAN then relaxed its atoms once more. Each site is a random Ta atom of a cell. The film only relaxes about the defect, and isn't melted or annealed with it, so an impurity that was there during growth may be bonded otherwise. Our plane-wave PAW DFT code relaxed each charge at fixed volume and spin, first in r²SCAN (500 eV) from distorted starts and from the neighbouring charges' structures, and then in HSE06 (450 eV) from the best of those, at Γ. Spin–orbit coupling and zero-point motion are left out. Charged cells have Kumagai and Oba's correction, and vertical levels that of Gake et al., both in our own code, with the film's dielectric constants from perturbation theory in r²SCAN, at Γ in one to three of its cells.", "known_error": "In our tests, mostly on vacancies, H and main-group guests in oxides and nitrides, a site's thermodynamic level in HSE06 moved by 0.05 eV in VASP at the same structures (root mean square), by 0.2 in a cell four times as large, and by 0.2 with 60% more starts, which moved a mean of six sites by 0.1. Most hardly moved, and a few by 1 eV or more. Those starts moved HSE06's vertical levels by 0.4 eV, and formation energies in both HSE06 and r²SCAN by 0.2, apart from two sites in Si₃N₄. Where we compared them, HSE06's gaps of such cells lay from about 1.5 eV under measured ones (SiO₂ and AlN) to about 1 over (Nb₂O₅), so whether a level near an edge is in a real film's gap isn't settled.", "check_against_measurements": "In HSE06, eleven vertical levels in amorphous oxides were 0.9 eV from measured absorption, photoemission and detrapping energies (root mean square), which misses our bar of 0.6, though an absorption also has the attraction that these leave out. The error in a change was 1.2 eV, against 2.1 for predicting none. HSE06's thermodynamic levels in two silicate glasses failed against redox potentials in melts: under 80% of pairs were in order, and changes were worse than predicting none. A melt compensates each charge and these cells don't, and the errors follow the defect's charge, by about 1 eV for each unit.", "warnings": ["Where a relaxed state has an unpaired hole on the film's anions, its spin was only tried parallel to the 4f shell's."], "definitions": "A level is the Fermi level at which two relaxed charges are equal in energy, whatever barrier lies between them. A vertical level keeps the atoms of its first charge, and has no attraction between electron and hole. Each method's edges are its own highest filled and lowest empty levels of the same cell with nothing added. They can be tail states, and they and the film's own traps can lie on the miscoordinated atoms that a fast quench leaves. U is the level at which a charge gains an electron less that at which it loses one. It is given only at sites where every carrier is on or beside the defect, and the spin on the Yb changes in both steps with no bond between anions made or broken, so its mean needn't be the difference of the mean levels. A carrier counts as spread if under about half of it lies in a sphere of 15 atoms' volume. So small a cell can't hold a shallow, hydrogen-like state. A state with no unpaired electron is spin-restricted. Each method has its own state of each charge, which is the lowest that it found, except that one with a spread carrier has to be 0.7 eV lower to count, and one with a carrier trapped elsewhere 0.5 eV. Charges that weren't tried can be lower, as the film itself can trap further carriers. A bond is any contact within 0.45 Å of the covalent radii's sum that no third atom bridges at over 80°. Formation energies have the Fermi level at the method's own valence edge, and exchange atoms with fcc Yb and bcc Ta. They leave out what the glass itself gained, where undoing the defect shows a gain. If the Yb held all the change, its formal valence would be the charge plus 5. An atom's spin or share is that in its Voronoi cell.", "charges_tried": ["0", "−1", "−2", "−3"], "site": "5 of 6", "place_angstrom": [0.14, 7.77, 8.89], "bonds_of_the_Ta_that_was_there_in_r2scan": "O at 1.81, O at 1.88, O at 1.91, O at 2.01, O at 2.08, O at 2.75 Å", "the_host_cells_atoms_by_number_of_bonds_in_r2scan": {"O": {"2": 46, "3": 28, "4": 1}, "Ta": {"5": 4, "6": 22, "7": 4}}, "structure_before_relaxing_made_from_the_r2scan_host": {"lattice_angstrom": [[11.188, -0.169, 0.145], [-0.169, 11.082, -0.002], [0.145, -0.003, 11.201]], "positions_angstrom": {"O1": [6.1, 0.51, 3.44], "O2": [3.11, 2.19, 7.35], "O3": [4.38, 4.87, 0.02], "O4": [6.13, 5.09, 5.58], "O5": [0.82, 10.47, 2.0], "O6": [4.6, 9.61, 4.82], "O7": [9.09, 10.78, 1.97], "O8": [0.57, 0.98, 8.39], "O9": [0.73, 4.13, 7.54], "O10": [9.71, 7.68, 3.4], "O11": [3.5, 2.63, 1.59], "O12": [9.59, 8.35, 9.29], "O13": [4.01, 9.97, 1.25], "O14": [8.76, 10.92, 9.41], "O15": [4.6, 9.09, 10.07], "O16": [3.33, 5.51, 2.93], "O17": [3.1, 0.1, 9.02], "O18": [5.71, 1.5, 1.23], "O19": [4.59, 2.23, 10.13], "O20": [6.05, 4.83, 8.09], "O21": [6.39, 0.8, 9.21], "O22": [9.71, 0.14, 6.88], "O23": [9.81, 6.3, 5.38], "O24": [10.11, 3.0, 6.06], "O25": [3.86, 6.84, 5.2], "O26": [0.37, 4.98, 4.87], "O27": [10.15, 3.55, 3.37], "O28": [6.95, 10.17, 12.5], "O29": [2.79, 3.98, 9.33], "O30": [-0.03, 6.55, 7.56], "O31": [8.14, 2.35, 8.05], "O32": [9.14, 8.61, 0.85], "O33": [0.93, 9.66, 8.52], "O34": [7.57, 3.11, 5.21], "O35": [7.09, 9.66, 7.77], "O36": [0.01, 6.6, 10.35], "O37": [0.49, 1.55, 3.14], "O38": [0.89, 6.17, 2.88], "O39": [8.79, 1.08, 3.94], "O40": [1.52, 7.44, 5.15], "O41": [5.89, 5.18, 2.36], "O42": [2.36, 9.25, 3.44], "O43": [8.45, 7.59, 7.0], "O44": [1.82, 1.86, 10.88], "O45": [2.09, 7.64, 9.39], "O46": [1.74, 10.23, 5.74], "O47": [2.69, 7.3, 1.06], "O48": [7.92, 6.28, 9.79], "O49": [4.79, 10.83, 7.16], "O50": [7.19, 0.45, 6.14], "O51": [6.9, 3.79, 10.48], "O52": [0.43, 8.21, 1.3], "O53": [1.65, 4.66, 0.56], "O54": [2.71, 4.32, 5.5], "O55": [5.72, 6.98, 11.16], "O56": [10.16, 5.57, 1.59], "O57": [7.99, 1.14, 0.3], "O58": [3.09, 0.8, 3.71], "O59": [7.5, 2.82, 2.52], "O60": [0.53, 1.07, 5.44], "O61": [8.24, 5.35, 3.58], "O62": [7.25, 9.03, 10.39], "O63": [5.06, 3.07, 3.88], "O64": [3.33, 8.65, 7.23], "O65": [7.87, 9.23, 5.02], "O66": [10.68, -0.37, -0.19], "O67": [5.18, 7.85, 2.11], "O68": [5.91, 7.12, 8.54], "O69": [3.61, 5.64, 7.52], "O70": [5.64, 2.48, 7.24], "O71": [10.62, 9.77, 4.23], "O72": [2.04, 9.85, 10.88], "O73": [10.64, 8.9, 6.71], "O74": [8.71, 4.79, 7.34], "O75": [5.92, 7.94, 6.22], "Ta76": [8.67, 10.23, 11.2], "Ta77": [4.54, 1.67, 2.87], "Ta78": [6.48, 2.0, 10.72], "Ta79": [6.83, 4.14, 3.71], "Ta80": [2.9, 3.38, -0.1], "Ta81": [3.0, 8.69, 5.35], "Ta82": [2.57, 3.99, 7.44], "Ta83": [1.21, 0.3, 10.06], "Ta84": [7.77, 7.99, 8.67], "Ta85": [10.18, 5.46, 3.55], "Ta86": [0.65, 6.26, 0.85], "Ta87": [8.11, 0.46, 7.83], "Ta88": [3.06, 9.19, 9.05], "Ta89": [5.53, 8.94, 0.55], "Ta90": [11.35, 10.69, 7.07], "Ta91": [5.21, 6.3, 6.72], "Ta92": [6.24, 5.57, 9.9], "Ta93": [4.51, 6.12, 1.58], "Ta94": [7.18, 3.6, 6.96], "Ta95": [10.26, 9.18, 2.29], "Ta96": [4.57, 1.22, 8.19], "Ta97": [10.3, 2.02, 4.45], "Ta98": [7.61, 0.88, 2.38], "Ta99": [10.47, 4.8, 6.7], "Ta100": [9.44, 8.26, 5.37], "Ta101": [1.36, 0.01, 3.9], "Ta102": [2.2, 5.79, 4.43], "Ta103": [6.16, 9.85, 5.91], "Ta104": [2.3, 9.15, 1.49], "Yb105": [0.14, 7.77, 8.89]}}, "gap_in_hse06_ev": 4.89, "gap_in_r2scan_ev": 3.77, "levels": [{"charges": "0/−1", "above_valence_edge_in_hse06_ev": 1.81, "below_conduction_edge_in_hse06_ev": 3.08, "above_valence_edge_in_r2scan_ev": 0.84, "notes_on_hse06": ["Here the spin changes on the atoms beside the Yb, and hardly on the Yb itself."]}, {"charges": "−1/−2", "above_valence_edge_in_hse06_ev": 1.59, "below_conduction_edge_in_hse06_ev": 3.3, "above_valence_edge_in_r2scan_ev": 0.84, "notes_on_hse06": ["Here the spin changes on the atoms beside the Yb, and hardly on the Yb itself."]}, {"charges": "−2/−3", "above_valence_edge_in_hse06_ev": 5.18, "below_conduction_edge_in_hse06_ev": -0.29, "above_valence_edge_in_r2scan_ev": 3.45, "notes_on_hse06": ["Here it lies above the conduction edge, so charge −3 is at best metastable."]}, {"charges": "0/−2", "above_valence_edge_in_hse06_ev": 1.7, "below_conduction_edge_in_hse06_ev": 3.19, "above_valence_edge_in_r2scan_ev": 0.84}], "vertical_levels": [{"from_charge": "0", "to_charge": "−1", "above_valence_edge_in_hse06_ev": 5.47, "below_conduction_edge_in_hse06_ev": -0.58, "notes_on_hse06": ["Here it lies within the conduction band."]}, {"from_charge": "−1", "to_charge": "−2", "above_valence_edge_in_hse06_ev": 3.51, "below_conduction_edge_in_hse06_ev": 1.38}, {"from_charge": "−3", "to_charge": "−2", "above_valence_edge_in_hse06_ev": 4.23, "below_conduction_edge_in_hse06_ev": 0.65}], "states_in_hse06": [{"charge": "0", "unpaired_electrons": 1, "carriers": "on or beside the defect", "lowest_of_the_charges_tried_at_fermi_levels": "below 1.70 eV", "formation_energy_in_r2scan_ev": 3.44, "bonds_of_the_added_Yb": "O at 2.04, O at 2.12, O at 2.20, O at 2.24, O at 2.28, O at 2.60 Å", "new_bonds_between_anions": ["O36–O45 at 1.41 Å"], "atoms_with_most_spin": [{"atom": "Yb105", "spin": 0.98}], "other_minima": [{"uncorrected_energy_over_this_in_hse06_ev": 0.68, "unpaired_electrons": 3}, {"uncorrected_energy_over_this_in_hse06_ev": 0.74, "unpaired_electrons": 1, "carriers": "some trapped elsewhere in the film"}], "unpaired_electrons_tried_in_either_method": [1, 3], "starts": {"HSE06": 3, "r²SCAN": 24}, "largest_force_ev_per_angstrom": 0.034, "relaxed_positions_of_atoms_that_moved_over_0.15_angstrom": {"O9": [0.69, 3.82, 7.33], "O12": [9.25, 8.66, 9.62], "O14": [8.67, 11.07, 9.45], "O15": [4.46, 8.96, 10.15], "O24": [10.02, 2.95, 5.9], "O27": [10.22, 3.62, 3.22], "O30": [0.0, 6.18, 7.63], "O33": [0.99, 9.82, 8.53], "O36": [0.87, 7.12, 10.28], "O43": [8.74, 7.66, 7.26], "O45": [1.96, 7.45, 9.45], "O56": [10.27, 5.71, 1.49], "O62": [7.04, 9.1, 10.4], "O64": [3.2, 8.62, 7.33], "O65": [7.91, 9.11, 5.12], "O73": [10.8, 8.95, 6.7], "O75": [5.99, 7.88, 6.35], "Ta86": [0.83, 6.28, 0.93], "Ta97": [10.32, 2.09, 4.3], "Yb105": [-0.25, 8.0, 8.5]}}, {"charge": "−1", "unpaired_electrons": 2, "carriers": "on or beside the defect", "formation_energy_in_r2scan_ev": 4.28, "correction_included_in_hse06_ev": 0.01, "bonds_of_the_added_Yb": "O at 2.04, O at 2.10, O at 2.19, O at 2.26, O at 2.31, O at 2.47 Å", "atoms_with_most_spin": [{"atom": "Yb105", "spin": 0.98}, {"atom": "O45", "spin": 0.86, "from_the_added_atom_angstrom": 2.3, "bonds": "Ta at 2.00, Yb at 2.31 Å"}, {"atom": "O64", "spin": 0.11, "from_the_added_atom_angstrom": 3.4, "bonds": "Ta at 1.89, Ta at 1.98 Å"}], "other_minima": [{"uncorrected_energy_over_this_in_hse06_ev": 0.44, "unpaired_electrons": 2}], "unpaired_electrons_tried_in_either_method": [2], "starts": {"HSE06": 3, "r²SCAN": 13}, "largest_force_ev_per_angstrom": 0.01, "relaxed_positions_of_atoms_that_moved_over_0.15_angstrom": {"O6": [4.64, 9.62, 4.99], "O8": [0.43, 1.07, 8.42], "O9": [0.67, 3.9, 7.44], "O12": [9.43, 8.58, 9.45], "O15": [4.63, 9.23, 10.13], "O17": [3.12, 0.41, 9.38], "O30": [-0.04, 6.33, 7.54], "O33": [1.21, 9.96, 8.43], "O36": [0.43, 6.64, 10.37], "O43": [8.58, 7.66, 7.06], "O44": [1.68, 1.93, 10.93], "O45": [2.47, 7.75, 9.18], "O49": [4.49, 10.66, 7.69], "O50": [6.95, 0.36, 6.24], "O73": [10.77, 8.91, 6.78], "O75": [5.99, 7.81, 6.23], "Ta88": [3.26, 9.57, 8.93], "Ta96": [4.57, 1.35, 8.33], "Ta103": [6.32, 9.65, 5.88], "Yb105": [0.21, 7.96, 8.75]}}, {"charge": "−2", "unpaired_electrons": 1, "carriers": "on or beside the defect", "lowest_of_the_charges_tried_at_fermi_levels": "above 1.70 eV", "formation_energy_in_r2scan_ev": 5.13, "correction_included_in_hse06_ev": 0.13, "bonds_of_the_added_Yb": "O at 2.04, O at 2.11, O at 2.19, O at 2.23, O at 2.24, O at 2.59 Å", "atoms_with_most_spin": [{"atom": "Yb105", "spin": 0.99}], "unpaired_electrons_tried_in_either_method": [1], "starts": {"HSE06": 2, "r²SCAN": 11}, "largest_force_ev_per_angstrom": 0.028, "relaxed_positions_of_atoms_that_moved_over_0.15_angstrom": {"O9": [0.7, 3.9, 7.44], "O12": [9.36, 8.65, 9.5], "O14": [8.7, 11.07, 9.44], "O17": [3.18, 0.19, 9.12], "O30": [0.02, 6.34, 7.49], "O33": [1.09, 9.83, 8.49], "O36": [0.1, 6.41, 10.38], "O43": [8.57, 7.63, 7.12]}}, {"charge": "−3", "unpaired_electrons": 0, "carriers": "on or beside the defect", "formation_energy_in_r2scan_ev": 8.58, "correction_included_in_hse06_ev": 0.43, "bonds_of_the_added_Yb": "O at 2.13, O at 2.20, O at 2.27, O at 2.34, O at 2.37, O at 2.71 Å", "unpaired_electrons_tried_in_either_method": [0], "starts": {"HSE06": 1, "r²SCAN": 9}, "largest_force_ev_per_angstrom": 0.045, "relaxed_positions_of_atoms_that_moved_over_0.15_angstrom": {"O9": [0.68, 3.83, 7.41], "O12": [9.29, 8.74, 9.51], "O14": [8.69, 11.13, 9.45], "O15": [4.6, 9.21, 10.16], "O17": [3.2, 0.23, 9.17], "O24": [10.02, 2.91, 5.95], "O30": [0.09, 6.3, 7.44], "O33": [1.16, 9.86, 8.47], "O36": [0.18, 6.19, 10.36], "O43": [8.57, 7.64, 7.12], "O45": [2.33, 7.63, 9.55], "O53": [1.77, 4.62, 0.71], "O62": [7.11, 9.11, 10.41]}}]}